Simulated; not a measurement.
{"formula": "Nb2CS2", "space_group": "P-3m1", "property": "Seebeck coefficient against doping and temperature", "of": {"carriers": "holes"}, "method": {"name": "Boltzmann equation at a constant relaxation time, on HSE06's bands with spin–orbit coupling, as our own script fitted them to its levels and r²SCAN's", "program": "The DFT code and BoltzTraP2 26.3.1", "known_error": "In our tests on five undoped semimetals at 300 K, it had the wrong sign in two, and missed the measured coefficients by 8 to 79 μV/K, while it gave another, Fe₂VAl, a false gap of about 1 eV. In later tests with the DFT code on ScAs and WSi₂, whose bands overlap by over 1 eV, it had the right signs, and missed their small coefficients by up to 7 μV/K. Our only test on a doped crystal whose bands overlap by over 0.1 eV in r²SCAN was Cu₃SbSe₄, which is really a semiconductor, and there it missed measured coefficients by up to 370 μV/K."}, "notes": ["Each mass is that of one parabolic band with as many holes and the same conductivity or Seebeck coefficient. Those are of the holes alone, and count the undoped crystal's own among them.", "The values without an axis are for grains of all orientations side by side.", "While one sign of carrier conducts, the coefficient depends on how the relaxation time changes with energy, and not on its length. The second set of values has scattering in proportion to the density of states, which in doped crystals missed measurements by more, nearly always falling short, and sometimes had the wrong sign. Among undoped semimetals it had the measured sign in CoSi, NbP, NbAs, TaAs and ScAs, but on r²SCAN's bands not in Fe₂VAl.", "Doping only moves the Fermi level in the static crystal's bands, which is crude at 10²¹ per cm³. Phonon drag and polarons are left out, and whether the crystal can be so doped or so heated isn't calculated."], "caution": "Some of these results are doubtful; see the notes after them.", "structure": {"cell": {"a": 3.279, "c": 8.64}, "sites": [["Nb", "2d", "1/3", "2/3", 0.1379], ["C", "1a", 0, 0, 0], ["S", "2d", "1/3", "2/3", 0.6746]], "relaxed_in": "r²SCAN+rVV10", "starting_structure": "a measured one from the Crystallography Open Database"}, "values": {"seebeck_coefficient_microvolt_per_K": null}, "ground_state": {"method": "r²SCAN+rVV10", "program": "dft", "energy_above_hull_meV_per_atom": 36, "magnetic_order": "none"}, "notes_on_the_results": {"notes": ["The interpolation puts a band edge 55 meV beyond every calculated level, which is more than our check allows. So the figures are only a guide, and aren't counted as this crystal's values.", "The bands are r²SCAN's, corrected by a fit to HSE06's own levels at 74 k-points. Near the edges the fit misses a point that is left out of it by about 19 meV, on average.", "The bands have an overlap of 1.41 eV, against an overlap of 1.15 eV in r²SCAN with spin–orbit coupling. A narrow gap or an overlap can change much with the method, and these results with it.", "Within 0.3 eV of their top, the valence bands have maxima at H (2 valleys). Near the conduction band's bottom the fit misses one of HSE06's own levels by 46 meV. Valleys with a barrier of under 15 meV between them count as one.", "BoltzTraP2 interpolated the bands from 585 k-points that symmetry leaves distinct, and misses further points in and around the overlap by about 12 meV.", "If the real crystal has a gap, even HSE06 may leave it too narrow or closed, since the structure was relaxed without one, which can move the bonds that set it.", "The undoped crystal's own electrons and holes change the coefficient by 10 μV/K or more up to 10²¹ per cm³ at 300 K, up to 10²¹ at 600 K and up to 10²¹ at 900 K, and the second set's often at heavier doping and lower temperature too. Those values, of which some even have their sign reversed, hang on the overlap, and on giving electrons and holes the same relaxation time.", "The undoped values hang on the overlap, and the coefficient above all on the assumption that electrons and holes have the same relaxation time. At 300, 600 and 900 K the two sets disagree even in its sign, so the bands alone don't settle it.", "No doping that was calculated gives the coefficient the carriers' own sign, so they have no power factor."]}, "run_times": {"this_property": ["r²SCAN single point, 2 runs (5 atoms): 4 s (144 k-points) and 9 s (1,125 k-points) on 4 vCPUs (AMD EPYC).", "r²SCAN single point with band energies (5 atoms, 576 k-points, bands at 323 k-points): 9 s on 4 vCPUs (AMD EPYC).", "r²SCAN+SOC single point with band energies, 7 runs (5 atoms, 845 k-points): from 7 s (bands at 19 k-points) to 12 s (bands at 134 k-points) on 16 vCPUs (AMD EPYC), summing to 71 s.", "Gaussian-process model of a hybrid's correction to the bands, 4 runs: 1 to 2 s each on 4 vCPUs (Intel Xeon), summing to 7 s.", "HSE06+SOC single point with band energies, 3 runs (5 atoms, 144 k-points, light settings): from 44 s (bands at 17 k-points) to 47 s (bands at 21 k-points) on 16 vCPUs (AMD EPYC), summing to 2.3 min.", "BoltzTraP2, band interpolation and Boltzmann transport (5 atoms, 8 bands, 585 irreducible k-points): 15 s on 4 vCPUs (Intel Xeon).", "BoltzTraP2, band interpolation and search for valleys (5 atoms, 8 bands, 585 irreducible k-points): 8 s on 4 vCPUs (Intel Xeon).", "Together these used 59 vCPU-minutes."]}}